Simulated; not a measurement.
{"formula": "Rb3ScBi2", "space_group": "Ibam", "property": "electric field gradients and quadrupole couplings", "method": {"name": "r²SCAN+rVV10", "program": "dft", "known_error": "In our tests on 74 crystals, 83 quadrupole couplings of various elements lay typically 10% from the measured ones, and within 25% four times in five, though small ones can be far off."}, "notes": ["The gradients are for atoms at rest. Vzz is the tensor's principal value of largest size. A coupling is the size of eQVzz/h, for the isotope's tabulated quadrupole moment Q (Stone, IAEA, INDC(NDS)-0833, 2021, and for Bi arXiv:2503.19488). A site's number counts its element's sites in the structure's order. The gradients are calculated with harder PAW data than usual, which can change the gradients at elements other than Bi by about a tenth.", "Spin–orbit coupling is left out, which can move the gradients at and beside Bi. In our tests it moved some heavy elements' by next to nothing, and Bi's in Bi₂Se₃ by over half.", "The remaining notes are on the crystal's structure and ground state.", "Without spin–orbit coupling, the gap in r²SCAN+rVV10 of a compound of Pb, Bi or Po can be far wider than the real one, as it is in PbTe and Bi₂Te₃.", "With spin–orbit coupling a gap in r²SCAN+rVV10 is usually too narrow, so it needn't be nearer the real one than the gap without."], "caution": "Some of these results are doubtful; see the notes after them.", "values": {"sites": {"Rb1": {"Vzz_1e21_V_per_m2": -7.79, "asymmetry": 0.16, "isotope": "87Rb", "quadrupole_coupling_size_MHz": 25.1, "highest_NQR_line_MHz": 12.6}, "Rb2": {"Vzz_1e21_V_per_m2": 4.42, "asymmetry": 0.82, "isotope": "87Rb", "quadrupole_coupling_size_MHz": 14.3, "highest_NQR_line_MHz": 7.89}, "Sc": {"Vzz_1e21_V_per_m2": -1.85, "asymmetry": 0.38, "isotope": "45Sc", "quadrupole_coupling_size_MHz": 9.82, "highest_NQR_line_MHz": 2.07}, "Bi": {"Vzz_1e21_V_per_m2": 13.8, "asymmetry": 0.29, "Vzz_axis": "at 80° to its shortest bond (to Sc)", "isotope": "209Bi", "quadrupole_coupling_size_MHz": 141, "highest_NQR_line_MHz": 23.3}}}, "structure": {"cell": {"a": 8.775, "b": 16.342, "c": 7.477}, "sites": [["Rb", "4a", 0, 0, 0.25], ["Rb", "8j", 0.2122, 0.3183, 0], ["Sc", "4b", 0.5, 0, 0.25], ["Bi", "8j", 0.1875, 0.5968, 0]], "relaxed_in": "r²SCAN+rVV10", "starting_structure": "a guess, made by putting other elements into another crystal's structure, and relaxing or resizing it with learned potentials"}, "ground_state": {"method": "r²SCAN+rVV10", "program": "dft", "energy_above_hull_meV_per_atom": 0, "magnetic_order": "none"}, "notes_on_the_results": {"notes": ["By Löwdin's projections, Bi's p orbital along the axis of Vzz holds 1.51 electrons, and the two across it 1.50 each on average. These counts move charge from anions to cations, so they compare only between sites with like neighbours, and to about 0.03 electron. In our tests an imbalance of under 0.2 electron followed the gradient poorly.", "Where the asymmetry is near 1, Vzz's sign and axis say little."]}, "run_times": {"this_property": ["r²SCAN+rVV10 single point with electric field gradients (12 atoms, 75 k-points, 800 eV cutoff): 3.2 min on 4 vCPUs (Intel Xeon).", "r²SCAN+rVV10 single point (12 atoms, 75 k-points): 87 s on 4 vCPUs (Intel Xeon).", "Together these used 19 vCPU-minutes."]}}